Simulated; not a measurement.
{"formula": "CaAuGe", "space_group": "Pnma", "property": "relaxed structure and formation energy", "method": {"name": "r²SCAN", "program": "our DFT code", "known_error": "On alloys and other crystals with few anions or none in our tests, it missed measured formation enthalpies by 0.05 eV per atom and volumes by 1.5% on average. Its competing phases and elements may have used any of our builds. Put on one zero, their energies agreed within 0.13 meV per atom in nine of ten, but about one magnetic run in fifty ended in another state."}, "notes": ["A learned potential took the relaxation's first steps, and DFT finished it. No distortion of lower symmetry was looked for, except any that an order of spins or orbitals brings, so the crystal may be unstable against one.", "The values with spin–orbit coupling rest on a further run, with no atom moved. All the others leave it out. In our tests on six compounds, our DFT code and VASP differed by 0.01 eV per atom on average in the coupling's effect on the formation energy.", "The hull is built from a list of measured and predicted phases of these elements, in the same method. Most of those were relaxed by a learned potential and then loosely by DFT, which in a few left the potential's cell as it was.", "In our tests the cohesive energies of 22 transition metals missed by 0.4 eV per atom on average, and a compound carries its elements' errors in proportion.", "The states at the Fermi level are averaged over about 0.1 eV.", "A label such as Ca1 counts that element's sites, in the structure's order.", "The formation energy is relative to fcc Ca, fcc Au and diamond Ge."], "caution": "Some of these results are doubtful; see the notes after them.", "structure": {"cell": {"a": 21.61, "b": 4.516, "c": 7.751}, "sites": [["Ca", "4c", 0.0008, 0.25, 0.2174], ["Ca", "4c", 0.1663, 0.25, 0.2923], ["Ca", "4c", 0.3328, 0.25, 0.2084], ["Au", "4c", 0.0942, 0.25, 0.9175], ["Au", "4c", 0.2383, 0.25, 0.9136], ["Au", "4c", 0.432, 0.25, 0.9172], ["Ge", "4c", 0.0693, 0.25, 0.5913], ["Ge", "4c", 0.2718, 0.25, 0.5836], ["Ge", "4c", 0.3962, 0.25, 0.5867]], "relaxed_in": "r²SCAN", "before_relaxation": {"source": "a measured one from the Crystallography Open Database", "space_group": "Pnma", "cell": {"a": 21.526, "b": 4.494, "c": 7.726}, "sites": [["Ca", "4c", 0.0001, 0.25, 0.206], ["Ca", "4c", 0.1655, 0.25, 0.2879], ["Ca", "4c", 0.3334, 0.25, 0.2107], ["Au", "4c", 0.0947, 0.25, 0.9155], ["Au", "4c", 0.2378, 0.25, 0.9131], ["Au", "4c", 0.432, 0.25, 0.9171], ["Ge", "4c", 0.0691, 0.25, 0.5872], ["Ge", "4c", 0.2714, 0.25, 0.5821], ["Ge", "4c", 0.3964, 0.25, 0.5886]]}}, "values": {"formation_energy_eV_per_atom": -0.788, "energy_above_hull_meV_per_atom": 0, "cohesive_energy_eV_per_atom": 3.92, "band_gap_eV": 0.0, "states_at_fermi_level_per_eV_per_atom": 0.24, "unenhanced_sommerfeld_coefficient_mJ_per_K2_per_mol_of_atoms": 0.58, "density_g_per_cm3": 8.16, "volume_Å3_per_atom": 21.01, "magnetic_order": "none", "formation_energy_with_spin_orbit_eV_per_atom": -0.803, "band_gap_with_spin_orbit_eV": 0.0, "states_at_fermi_level_with_spin_orbit_per_eV_per_atom": 0.24, "dimensions_of_bonding": 3, "is_polar": false, "nearest_neighbours_Å": {"Au–Ge": 2.58, "Ca–Au": 3.06, "Ca–Ge": 3.08}, "neighbours": {"Ca1 and Ca3": "6 Au at 3.06 to 3.23 Å, 6 Ge at 3.10 to 3.34 Å and 2 Ca at 3.62 to 3.68 Å", "Ca2": "6 Ge (4 at 3.08, 1 at 3.12 and 1 at 3.21 Å), 6 Au at 3.20 to 3.32 Å and 2 Ca at 3.62 and 3.66 Å", "Au1": "3 Ge (1 at 2.58 and 2 at 2.62 Å), 6 Ca at 3.08 to 3.30 Å and 1 Au at 3.12 Å", "Au2": "3 Ge (2 at 2.62 and 1 at 2.66 Å), 6 Ca at 3.06 to 3.32 Å and 1 Au at 3.12 Å", "Au3": "4 Ge (2 at 2.63, 1 at 2.68 and 1 at 2.97 Å) and 6 Ca at 3.10 to 3.25 Å", "Ge1": "4 Au (1 at 2.58, 2 at 2.63 and 1 at 2.97 Å) and 6 Ca at 3.10 to 3.25 Å", "Ge2 and Ge3": "3 Au at 2.62 to 2.68 Å, 1 Ge at 2.69 Å and 6 Ca at 3.08 to 3.34 Å"}, "lowest_mixture_of_other_formulas": [{"formula": "Ca4Au5Ge3", "space_group": "Cm", "share_of_atoms": 0.667, "formation_energy_eV_per_atom": -0.779, "structure_is_from": "the Materials Project"}, {"formula": "Ca2AuGe3", "space_group": "Fddd", "share_of_atoms": 0.333, "formation_energy_eV_per_atom": -0.669, "structure_is_from": "Alexandria"}], "energy_above_that_mixture_meV_per_atom": -46}, "measured": ["Measured at an unlisted temperature: a = 21.526 Å, b = 4.494 Å and c = 7.726 Å (Merlo et al., Journal of Alloys and Compounds, 1998; COD 1510058). The relaxed volume is 1.2% larger. In the measured cell, the relaxed fractional coordinates put every atom within 0.09 Å of its measured place.", "Measured: volume 20.76 Å³/atom (diffraction)."], "notes_on_the_results": {"notes": ["Learned potentials relaxed some other structures of this formula and put them higher, and DFT didn't calculate them, so one may still be lower. The nearest is in space group P-6m2, and is estimated to lie about 30 meV per atom higher.", "The relaxed crystal is itself among the listed phases, one from the Materials Project, and the Materials Project or the COD lists a sample in its space group.", "No lower state came from starting with parallel spins."]}, "run_times": {"relaxation_and_ground_state": ["The learned potential PET-MAD, first guess at the structure, which DFT may not use (36 atoms): 12 s on 4 vCPUs (AMD EPYC).", "Our DFT code, r²SCAN single point, 5 runs (36 atoms): from 16 s (48 k-points, light settings) to 47 s (140 k-points) on 16 vCPUs (AMD EPYC), summing to 2.5 min.", "Our DFT code, r²SCAN relaxation (36 atoms, 48 k-points, 7 steps): 57 s on 16 vCPUs (AMD EPYC).", "Our DFT code, r²SCAN single point with band energies (36 atoms, 70 k-points, bands at 93 k-points): 77 s on 16 vCPUs (AMD EPYC).", "Our DFT code, r²SCAN single point with density of states (36 atoms, 30 k-points, 240-point k-mesh for the density of states): 50 s on 16 vCPUs (AMD EPYC).", "Our DFT code, r²SCAN+SOC single point with density of states (36 atoms, 30 k-points, 240-point k-mesh for the density of states): 3.4 min on 16 vCPUs (AMD EPYC).", "Together these used 2.4 vCPU-hours."]}}